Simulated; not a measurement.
{"conductor": "CoSi2 (fluorite)", "boundary": "Σ5 (310)[001] symmetric tilt boundary", "disorientation_deg": 36.9, "guest": "W in place of Si", "series": ["The resistance that guests add to the Σ5 (310)[001] symmetric tilt boundary of CoSi2 (fluorite)", "The resistance that W adds to conductors' grain boundaries"], "method": "Landauer transmission at zero bias between two semi-infinite perfect crystals, from plane-wave PAW DFT in our DFT code, in r²SCAN, PBEsol and LAK (the meta-GGA of Lebeda, Aschebrock and Kümmel), all on one structure. The junction's potential comes from a slab of 357 atoms, with about 15 Å or more of each crystal, k-points that span 38 Å or more, a Gaussian smearing of 0.1 eV and no search for lower electronic states. Each crystal's potential comes from a bulk run of its own. The plane waves fade out smoothly around 510 eV in r²SCAN, 390 eV in PBEsol and 570 eV in LAK. The conductance per area, G, is averaged over the electrons' energies at 300 K, with the atoms at rest, and is summed over 310 inequivalent k-points in r²SCAN, which the program refined. With G₁ and G₂ the perfect crystals' ballistic conductances, the specific resistance is 1/G − (1/G₁ + 1/G₂)/2, a formula that takes the arriving electrons' directions to be randomised. 1 fΩ m² is 10⁻¹⁵ Ω m². Those sizes and methods are of the cell with 1.12 guests per nm². The clean boundary has the same cutoffs, in its own repeat.", "structure_found_by": "The clean boundary is flat, ordered and at 0 K. 6,984 trials on interatomic potentials, ranked by the learned potential PET-MAD, proposed its forms, at the crystal's own composition. r²SCAN relaxed the best in a periodic bicrystal, whose boundaries are about 12 Å apart, and this is the lowest that ended soundly, or the simplest that ties with it. It was then set between two perfect crystals at r²SCAN's lattice, which were held at the offset of that bicrystal's grains, and r²SCAN relaxed the 19 Å between them again, in a slab with about 7 Å or more of each. At 1.12 guests per nm², a learned potential proposed the guest's sites, r²SCAN relaxed 7 of them, and the lowest sound one was taken. Every cell was relaxed as a bicrystal with guests at one of its two boundaries, whose grains could part and slide, and then between perfect crystals as the clean one was. The guests are an ordered array, and not a random one. The dilute guest had no moment over 0.1 μB, so no cell has spin.", "tests": "On 15 ordered grain boundaries in 11 conductors, 25 Å of each crystal in the slab changed the resistance by at most 0.5%. Relaxing a region about 10 Å thicker around each of those boundaries changed its resistance by at most 2%. As a second code, SIESTA with TBtrans repeated 200 of our smaller ordered boundaries in PBEsol, on the same structures and by the same formula. Of those, 95 had a guest, and 183 were drawn at random. It gave no result on 2 more. Our DFT code's whole resistance differed from SIESTA's by a median 1.3%, and by at most 20%. In seven null tests, in which the guest was the host's own atom in a shaken supercell, the resistance came within 1.5% of the clean boundary's, and our margin for a real change is twice that. Without the refined run, what the guests add in the main method moved by a median 0.2% of the clean boundary's resistance, and by at most 3%, in 51 cells of 19 cases. A null test at copper's coherent twin was then 3.6% off, so without that run the margin is 7% at a boundary that reflects under a tenth.", "lab_check": "We found no usable measurement of what a known amount of an impurity adds to a boundary's resistance. On elemental metals' clean boundaries this method missed its lab check, as in earlier studies, since real polycrystals resisted up to several times as much.", "doubts": ["Some of these results are doubtful; see the notes after them."], "the_dilute_site": {"about": "In r²SCAN, PBEsol and RPBE, on r²SCAN's structures, scaled to each method's lattice, at a fixed length and at 0 K. A negative energy favours the boundary over the guest's lowest such site in the bulk. In 20 tests, twice the area moved such an energy by about 0.04 eV on average (3 to 6% of the mean size), and by 0.2 eV at most. The lab check above isn't of these energies.", "sort": "in place of Si", "distance_from_the_boundary's_plane_A": 0.78, "segregation_energy_eV": {"r²SCAN": -0.65, "PBEsol": -0.57, "RPBE": -0.5}}, "by_coverage": [{"guests_per_nm2": 1.12, "guests'_spacing_along_their_rows_and_between_those_A": [8.4, 10.6], "doubts": ["Some of these results are doubtful; see the notes after them."], "results": {"r²SCAN": {"specific_resistance_fOhm_m2": 2.44, "conductance_per_fOhm_m2": 0.2702, "perfect_crystal's_ballistic_conductance_per_fOhm_m2": 0.795, "percent_of_channels_reflected": 66.0, "program's_estimate_of_the_k_sum's_error_in_the_conductance_percent": 0.7}, "PBEsol": {"specific_resistance_fOhm_m2": 2.34, "conductance_per_fOhm_m2": 0.2795, "perfect_crystal's_ballistic_conductance_per_fOhm_m2": 0.809, "percent_of_channels_reflected": 65.4, "program's_estimate_of_the_k_sum's_error_in_the_conductance_percent": 0.7}, "LAK": {"specific_resistance_fOhm_m2": 2.54, "conductance_per_fOhm_m2": 0.2624, "perfect_crystal's_ballistic_conductance_per_fOhm_m2": 0.787, "percent_of_channels_reflected": 66.6, "program's_estimate_of_the_k_sum's_error_in_the_conductance_percent": 0.8}}, "clean_boundary's_specific_resistance_fOhm_m2": {"r²SCAN": 2.35, "PBEsol": 2.23, "LAK": 2.47}, "added_resistance_fOhm_m2": {"r²SCAN": 0.09, "PBEsol": 0.11, "LAK": 0.07}, "added_as_percent_of_the_clean": {"r²SCAN": 4, "PBEsol": 5, "LAK": 3}, "agreement": "The change is within our margin of 3% in some of the methods.", "in_r²SCAN": {"guest's_neighbours_within_1.25_times_its_shortest_bonds_A": {"Si": [2.43, 2.51, 2.54, 2.55, 2.56, 2.84, 2.94, 2.99], "Co": [2.55, 2.75, 2.78, 2.85, 2.99]}, "widening_over_the_clean_boundary_A": -0.04, "grains'_slide_from_the_start_A": 0.1, "largest_change_in_a_distance_under_3.5_A_from_the_start_A": 0.06, "guest's_Bader_charge_e": 0.5}, "notes_on_the_results": {"doubts": ["In r²SCAN and PBEsol and LAK this cell or the clean one lacks the second, refined self-consistent run, so their difference is less sure."]}}], "the_boundary": {"about": "In r²SCAN, for the clean boundary in the periodic bicrystal. A bond joins unlike atoms within 2.88 Å. An atom is disturbed if its neighbours lie, as a root mean square, over a tenth of the shortest bond from their places in either grain.", "lattice_constants_A": [5.316, 5.316, 5.316], "energy_J_m2": 1.29, "excess_volume_A3_per_A2": 0.22, "repeat's_area_A2": 89.4, "the_boundary's_plane_is": "no mirror or glide plane", "disturbed_atoms_per_nm2": 56.0, "net_bonds_missing_per_nm2": 7.8, "shortest_distances_A": {"bicrystal": {"Co–Co": 2.49, "Co–Si": 2.18, "Si–Si": 2.38}, "bulk": {"Co–Co": 3.76, "Co–Si": 2.3, "Si–Si": 2.66}}}, "structure_at_1.12_guests_per_nm2": {"guest's_place_among_the_atoms_between_counted_from_0": 74, "repeat_in_the_plane_A": [[10.6311, 0.0, 0.0], [0.0, 8.4046, 0.0]], "lower_crystal": {"fills_the_heights_below_A": 2.403, "vectors_A": [[-5.3155, 0.0, 0.0], [0.0, -8.4046, 0.0], [2.6578, -2.5214, 0.8405]], "atoms_A": [["Co", 5.304, 0.145, 6.185], ["Si", 6.633, -0.696, 7.866], ["Si", 9.291, -2.377, 11.228]]}, "atoms_between_A": [["Si", 3.977, 6.029, 2.826], ["Si", 9.286, 6.031, 2.821], ["Si", 1.319, 6.03, 2.824], ["Si", 6.634, 6.03, 2.826], ["Co", 5.304, 1.827, 2.825], ["Co", -0.011, 1.826, 2.821], ["Si", 6.636, 3.505, 3.666], ["Si", 1.319, 3.504, 3.665], ["Si", 3.974, 3.504, 3.667], ["Si", 9.289, 3.505, 3.665], ["Co", 7.961, 7.714, 3.662], ["Co", 2.65, 7.713, 3.665], ["Si", 9.283, 0.992, 4.497], ["Si", 3.983, 0.98, 4.51], ["Si", 6.63, 0.984, 4.514], ["Si", 1.315, 0.986, 4.502], ["Co", -0.018, 5.189, 4.499], ["Co", 5.31, 5.189, 4.506], ["Si", 1.306, 6.879, 5.329], ["Si", 6.634, 6.876, 5.342], ["Si", 9.287, 6.874, 5.339], ["Si", 3.989, 6.879, 5.341], ["Co", 2.644, 2.655, 5.355], ["Co", 7.961, 2.662, 5.354], ["Si", 1.321, 4.353, 6.162], ["Si", 9.285, 4.36, 6.186], ["Co", 10.598, 0.159, 6.179], ["Si", 3.983, 4.336, 6.17], ["Co", 5.315, 0.149, 6.21], ["Si", 6.655, 4.36, 6.181], ["Co", 2.65, 6.036, 6.994], ["Si", 1.309, 1.824, 7.04], ["Si", 3.952, 1.796, 7.039], ["Co", 7.964, 6.06, 7.034], ["Si", 9.277, 1.84, 7.067], ["Si", 6.667, 1.815, 7.073], ["Si", 1.299, 7.69, 7.81], ["Co", -0.002, 3.539, 7.861], ["Co", 5.334, 3.498, 7.853], ["Si", 9.281, 7.751, 7.881], ["Si", 3.982, 7.708, 7.896], ["Si", 6.627, 7.717, 7.904], ["Si", 4.006, 5.19, 8.612], ["Si", 1.331, 5.214, 8.67], ["Si", 9.325, 5.245, 8.686], ["Si", 6.665, 5.175, 8.692], ["Co", 2.571, 0.908, 8.754], ["Co", 7.97, 0.994, 8.822], ["Si", 3.93, 2.63, 9.401], ["Si", 1.319, 2.682, 9.522], ["Si", 9.333, 2.698, 9.564], ["Co", 0.017, 7.008, 9.597], ["Co", 5.289, 6.833, 9.618], ["Si", 6.616, 2.736, 9.662], ["Co", 2.751, 4.333, 10.297], ["Si", 6.545, 0.133, 10.382], ["Co", 8.072, 4.397, 10.379], ["Si", 3.864, 0.109, 10.504], ["Si", 9.301, 0.286, 10.576], ["Si", 1.331, 0.265, 10.649], ["Si", 1.356, 6.014, 11.07], ["Si", 9.116, 6.29, 11.105], ["Co", 5.101, 1.84, 11.125], ["Si", 3.906, 6.026, 11.146], ["Si", 6.614, 5.915, 11.185], ["Co", 0.008, 2.06, 11.374], ["Si", 1.601, 3.551, 12.046], ["Co", 10.309, 4.702, 12.025], ["Si", 4.085, 3.621, 12.218], ["Co", 6.479, 3.606, 12.248], ["Si", 8.718, 3.155, 12.317], ["Co", 2.564, 7.398, 12.42], ["Si", 6.879, 1.353, 12.426], ["Co", 7.8, 7.661, 12.446], ["W", 2.308, 1.417, 13.172], ["Si", 10.397, 1.425, 13.415], ["Si", 1.167, 5.628, 13.531], ["Si", 6.565, 5.671, 13.542], ["Si", 3.814, 5.782, 13.548], ["Si", 9.12, 5.789, 13.562], ["Co", 5.01, 1.768, 13.58], ["Co", 2.633, 3.982, 14.199], ["Si", 3.949, 8.257, 14.308], ["Si", 1.25, 7.97, 14.342], ["Co", 7.89, 4.039, 14.354], ["Si", 6.46, 8.316, 14.355], ["Si", 9.08, 8.135, 14.392], ["Co", 5.197, 6.558, 15.103], ["Si", 6.489, 2.398, 15.211], ["Co", 10.5, 6.518, 15.201], ["Si", 1.231, 2.461, 15.247], ["Si", 9.102, 2.384, 15.271], ["Si", 3.847, 2.393, 15.346], ["Co", 2.493, 0.668, 15.918], ["Si", 1.233, 4.86, 16.017], ["Si", 3.855, 4.891, 16.025], ["Co", 7.818, 0.658, 16.033], ["Si", 6.522, 4.884, 16.048], ["Si", 9.158, 4.858, 16.062], ["Si", 3.854, 7.409, 16.833], ["Co", 10.517, 3.179, 16.862], ["Si", 6.489, 7.378, 16.878], ["Si", 1.19, 7.403, 16.895], ["Si", 9.169, 7.39, 16.894], ["Co", 5.182, 3.228, 16.917], ["Si", 1.205, 1.484, 17.704], ["Co", 2.528, 5.722, 17.685], ["Si", 3.83, 1.495, 17.707], ["Si", 9.158, 1.509, 17.727], ["Si", 6.504, 1.517, 17.716], ["Co", 7.837, 5.715, 17.721], ["Si", 9.173, 4.026, 18.555], ["Si", 1.196, 4.038, 18.557], ["Co", 10.496, 8.241, 18.561], ["Co", 5.158, 8.235, 18.54], ["Si", 3.843, 4.046, 18.579], ["Si", 6.513, 4.046, 18.585], ["Si", 3.844, 6.55, 19.395], ["Si", 9.167, 6.552, 19.405], ["Si", 6.5, 6.558, 19.401], ["Si", 1.194, 6.545, 19.392], ["Co", 2.518, 2.338, 19.381], ["Co", 7.835, 2.351, 19.403], ["Si", 1.192, 0.666, 20.248], ["Si", 6.499, 0.663, 20.234], ["Si", 3.849, 0.664, 20.246], ["Si", 9.16, 0.668, 20.247], ["Co", 10.497, 4.864, 20.234], ["Co", 5.173, 4.876, 20.25], ["Si", 9.166, 3.188, 21.086], ["Si", 3.842, 3.186, 21.079], ["Si", 1.196, 3.184, 21.079], ["Si", 6.503, 3.189, 21.085], ["Co", 7.834, 7.392, 21.08], ["Co", 2.517, 7.389, 21.074], ["Si", 6.507, 5.712, 21.921], ["Si", 1.189, 5.709, 21.917], ["Si", 9.165, 5.709, 21.917], ["Si", 3.844, 5.712, 21.923], ["Co", 5.176, 1.509, 21.923], ["Co", 10.493, 1.509, 21.925]], "upper_crystal": {"fills_the_heights_above_A": 22.343, "vectors_A": [[5.3155, 0.0, 0.0], [0.0, 8.4046, 0.0], [-2.6578, 2.5214, 0.8405]], "atoms_A": [["Co", 10.492, 1.507, 13.518], ["Si", 9.163, 2.347, 15.199], ["Si", 6.505, 4.028, 18.561]]}}, "notes_on_the_results": {"doubts": ["Few or none of the search's random starts led straight to this form, so a lower one may well exist."]}, "run_times": ["r²SCAN relaxation between two leads, in our DFT code (231 atoms): 19 s on one H200.", "r²SCAN relaxation of a bicrystal and its third vector, in our DFT code (174 atoms): 16 s on one H100.", "r²SCAN relaxation of a bicrystal and its third vector, in our DFT code (174 atoms): 60 s on 32 vCPUs (AMD EPYC).", "r²SCAN relaxation between two leads, in our DFT code (237 atoms): 23 s on one H100.", "r²SCAN transmission in our DFT code, 2 runs (351 to 357 atoms): 373 to 470 s each on one H100.", "PBEsol transmission in our DFT code, 2 runs (351 to 357 atoms): 323 to 324 s each on one H100.", "LAK transmission in our DFT code, 2 runs (351 to 357 atoms): 436 to 471 s each on one H100."]}